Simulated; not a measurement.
{"formula": "PaPuCl5", "space_group": "P2_1/m", "property": "magnetic ground state among collinear orders", "method": {"name": "r²SCAN+rVV10", "program": "dft", "known_error": "On compounds of Ce, Yb and the actinides in our tests, it told rightly whether a magnet has a net moment or is an antiferromagnet in 29 of 41, and gave moments to 30 of 43 that have no magnetic order."}, "notes": ["The moments are spins alone, and a site's is that within a sphere whose radius is about 0.4 of its atom's shortest bond.", "The values with spin–orbit coupling rest on a further run, with no atom moved and the spins started along c. All the others leave it out. A small change in an actinide's spin doesn't show that the coupling matters little.", "Few compounds of Pa have been made, so a missing competing phase is likelier than usual.", "A partly filled 5f shell has several states in r²SCAN, and a calculation can end in one that is up to 0.1 eV per atom above the lowest, with another gap and another ranking of the magnetic orders.", "The moments on protactinium and plutonium are the spins alone, without the orbital moment, which opposes the spin and is usually as large or larger. The real moments on protactinium and plutonium, and their order, may be quite different, or they may vanish. With five 5f electrons plutonium's real moment is about 1 μB at most, and with six it is zero, so a larger spin here doesn't mean a larger real moment.", "The ground state's two gaps alone don't show whether spin–orbit coupling has inverted the bands."], "caution": "Some of these results are doubtful; see the notes after them.", "values": {"magnetic_order": "ferromagnetic", "kind_of_order_is_decided_in_this_method": false, "net_moment_μB_per_formula_unit": 8.0, "magnetisation_T": 0.51, "site_moments_μB": {"Pa": 1.51, "Pu": 5.14}, "with_spin_orbit": {"sizes_of_spin_moments_μB": {"Pa": 1.43, "Pu": 4.97}, "net_spin_moment_μB_per_formula_unit": 7.79}, "without_it_on_the_same_k_points": {"sizes_of_spin_moments_μB": {"Pa": 1.51, "Pu": 5.14}, "net_spin_moment_μB_per_formula_unit": 8.0}, "list_of_orders": null}, "structure": {"cell": {"a": 7.415, "b": 3.927, "c": 12.46, "beta": 88.96}, "sites": [["Pa", "2e", 0.0782, 0.25, 0.1646], ["Pu", "2e", 0.5813, 0.25, 0.6609], ["Cl", "2e", 0.1702, 0.25, 0.7729], ["Cl", "2e", 0.1424, 0.25, 0.3829], ["Cl", "2e", 0.4533, 0.25, 0.172], ["Cl", "2e", 0.6464, 0.25, 0.4298], ["Cl", "2e", 0.8135, 0.25, 0.9912]], "relaxed_in": "r²SCAN+rVV10", "starting_structure": "a calculated one from the Alexandria database"}, "ground_state": {"method": "r²SCAN+rVV10", "program": "dft", "energy_above_hull_meV_per_atom": 46}, "notes_on_the_results": {"notes": ["The crystal's strongest bonds, judged by their lengths, formed layers before its relaxation, and now form a three-dimensional network.", "The magnetic order is undecided, since the runs disagree on how the lowest states rank. One of them has a net moment of 4.0 μB per formula unit, and the values are for another.", "This is the lowest state found from 23 collinear starts. With the two compared states relaxed and with the full k-points, the best other state (spins opposed in none of the Pa–Pu pairs at 3.89 Å, none of Pu–Pu at 4.64 Å, all of Pa–Pa at 4.71 Å and all of Pa–Pu at 5.67 Å) lies 4.5 meV per Pa or Pu atom higher.", "The rougher runs and the final ones disagree by far more than their k-points explain, so they probably reached different fillings of the orbitals. So the differences from parallel spins in rougher runs aren't couplings of the spins, and the order is in doubt.", "Two rougher runs on one structure, from the same starting spins, ended 48 meV per atom apart, probably in different states of the electrons, so the differences between the crystal's magnetic orders are in doubt.", "r²SCAN puts the filled 5f levels of protactinium and plutonium too high and the empty ones too low, so the real gap may be much wider than r²SCAN's, as it was by 1.5 to 2 eV in our tests of three dioxides."]}}